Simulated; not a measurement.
{"formula": "ZnSiO3", "space_group": "Ibam", "property": "electric field gradients and quadrupole couplings", "method": {"name": "r²SCAN", "program": "dft", "known_error": "In our tests on 74 crystals, 83 quadrupole couplings of various elements lay typically 10% from the measured ones, and within 25% four times in five, though small ones can be far off."}, "notes": ["The gradients are for atoms at rest. Vzz is the tensor's principal value of largest size. A coupling is the size of eQVzz/h, for the isotope's tabulated quadrupole moment Q (Stone, IAEA, INDC(NDS)-0833, 2021). A site's number counts its element's sites in the structure's order.", "The remaining notes are on the crystal's structure and ground state.", "The gap in r²SCAN is typically 20 to 30% too narrow, by our tests."], "caution": "Some of these results are doubtful; see the notes after them.", "structure": {"cell": {"a": 9.385, "b": 9.628, "c": 5.469}, "sites": [["Zn", "8g", 0, 0.1887, 0.25], ["Si", "8j", 0.2085, 0.4179, 0], ["O", "8f", 0.3345, 0, 0.25], ["O", "8j", 0.1189, 0.2742, 0], ["O", "8j", 0.12, 0.8962, 0]], "relaxed_in": "r²SCAN", "starting_structure": "a calculated one from the Materials Project"}, "values": {"sites": {"Zn": {"Vzz_1e21_V_per_m2": 6.56, "asymmetry": 0.36, "Vzz_axis": "along b", "isotope": "67Zn", "quadrupole_coupling_size_MHz": 19.4, "highest_NQR_line_MHz": 5.67}, "Si": {"Vzz_1e21_V_per_m2": -1.74, "asymmetry": 0.54}, "O1": {"Vzz_1e21_V_per_m2": 9.74, "asymmetry": 0.07, "isotope": "17O", "quadrupole_coupling_size_MHz": 6.03, "highest_NQR_line_MHz": 1.81}, "O2": {"Vzz_1e21_V_per_m2": 6.07, "asymmetry": 0.96, "isotope": "17O", "quadrupole_coupling_size_MHz": 3.76, "highest_NQR_line_MHz": 1.0}, "O3": {"Vzz_1e21_V_per_m2": -5.65, "asymmetry": 1.0, "isotope": "17O", "quadrupole_coupling_size_MHz": 3.5, "highest_NQR_line_MHz": 0.926}}}, "ground_state": {"method": "r²SCAN", "program": "dft", "energy_above_hull_meV_per_atom": 39, "magnetic_order": "none"}, "notes_on_the_results": {"notes": ["Where the asymmetry is near 1, Vzz's sign and axis say little.", "The remaining notes are on the crystal's structure and ground state.", "Another structure of this formula, a measured one (COD 2106565) in space group C2/c, lies 11 meV per atom below the crystal."]}, "run_times": {"this_property": ["r²SCAN single point with electric field gradients (20 atoms, 160 k-points): 16 s on 4 vCPUs (AMD EPYC)."]}}